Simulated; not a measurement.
{"formula": "NaInTe2", "space_group": "I4/mcm", "property": "the band gap in the modified Becke–Johnson potential, a semilocal stand-in for a hybrid", "method": {"name": "the mBJ potential, starting from the crystal as relaxed in r²SCAN+rVV10", "program": "VASP 6.6.1", "run_in": "mBJ", "in_general": "Tran and Blaha's potential (2009) is made for gaps. It is self-consistent on the ground state's structure and magnetic order, without spin–orbit coupling. In our tests against measured gaps, it erred by 0.2 eV without bias for 29 common s–p semiconductors, where r²SCAN was 0.55 too low. mBJ averaged 0.7 too low for wide-gap insulators, 0.4 for empty d shells and 1.3 for copper(I). Open d shells can be far off. VASP gives the potential and its levels, and our own scripts find the band edges.", "caveats": ["The authors of mBJ fitted its two parameters to the measured band gaps of 23 solids, and this crystal may have been among them."]}, "values": {"band_gap_in_mBJ_in_eV": 1.26, "excess_of_the_least_direct_gap_over_the_band_gap_in_mBJ_in_eV": 0.15}, "structure": {"cell": {"a": 8.279, "c": 7.198}, "sites": [["Na", "4a", 0, 0, 0.25], ["In", "4b", 0, 0.5, 0.25], ["Te", "8h", 0.1855, 0.6855, 0]], "relaxed_in": "r²SCAN+rVV10", "starting_structure": "a measured one from the Crystallography Open Database"}, "notes_on_the_results": {"notes": ["Band gap in mBJ, by VASP, on the structure that r²SCAN+rVV10 gave: 1.26 eV, indirect, from a point near k = (0.22, 0.22, 0) to the zone-boundary point k = (1, 0, 0). The least direct gap is 1.42 eV, at the zone-boundary point k = (1, 0, 0). Here k is in the reciprocal axes of the conventional cell.", "The potential's strength c, which follows from the cell's mean of |∇ρ|/ρ, is 1.22. Becke and Johnson's own potential has c = 1.", "Band gap in r²SCAN+rVV10 itself, by our DFT code in the ground state: 0.96 eV, indirect, from a point near k = (0.19, 0.19, 0) to the zone-boundary point k = (1, 0, 0)."]}, "run_times": {"this_calculation": ["VASP, mBJ ground state and band-edge search (8 atoms, 72 k-points): 2.2 min on 16 vCPUs (AMD EPYC)."]}}